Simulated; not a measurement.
{"formula": "ScTi4Se8", "space_group": "C2", "property": "relaxed structure and formation energy", "method": {"name": "r²SCAN", "program": "dft", "known_error": "On compounds other than oxides and halides in our tests, it missed measured formation enthalpies by 0.06 eV per atom and volumes by 1.6% on average. Its competing phases and elements may have used any of our builds. Put on one zero, their energies agreed within 0.13 meV per atom in nine of ten, but about one magnetic run in fifty ended in another state."}, "notes": ["A learned potential took the relaxation's first steps, and DFT finished it. No distortion of lower symmetry was looked for, except any that an order of spins or orbitals brings, so the crystal may be unstable against one.", "The hull is built from a list of measured and predicted phases of these elements, in the same method. Most of those were relaxed by a learned potential and then loosely by DFT, which in a few left the potential's cell as it was.", "In our tests the cohesive energies of 22 transition metals missed by 0.4 eV per atom on average, and a compound carries its elements' errors in proportion.", "A label such as Ti1 counts that element's sites, in the structure's order.", "r²SCAN can give a metal moments that are too large, or that the real one lacks, and can choose the wrong order."], "caution": "Some of these results are doubtful; see the notes after them.", "structure": {"cell": {"a": 12.552, "b": 7.274, "c": 7.594, "beta": 123.68}, "sites": [["Sc", "2a", 0, 0, 0], ["Ti", "2b", 0, 0.5081, 0.5], ["Ti", "2b", 0, 0.9633, 0.5], ["Ti", "4c", 0.2457, 0.7186, 0.5008], ["Se", "4c", 0.0023, 0.7286, 0.7574], ["Se", "4c", 0.0043, 0.2319, 0.2714], ["Se", "4c", 0.2454, 0.9739, 0.7328], ["Se", "4c", 0.2456, 0.4749, 0.7431]], "relaxed_in": "r²SCAN", "before_relaxation": {"source": "a calculated one from the Alexandria database", "space_group": "R-3m", "cell": {"a": 7.195, "c": 19.088}, "sites": [["Sc", "3a", 0, 0, 0], ["Ti", "3b", 0, 0, 0.5], ["Ti", "9d", 0.5, 0, 0.5], ["Se", "6c", 0, 0, 0.2454], ["Se", "18h", 0.1633, 0.8367, 0.5818]]}}, "values": {"formation_energy_eV_per_atom": -1.452, "energy_above_hull_meV_per_atom": 17, "cohesive_energy_eV_per_atom": 4.76, "band_gap_eV": 0.0, "states_at_fermi_level_per_eV_per_atom": 0.08, "unenhanced_sommerfeld_coefficient_mJ_per_K2_per_mol_of_atoms": 0.18, "density_g_per_cm3": 5.0, "volume_Å3_per_atom": 22.19, "magnetic_order": "antiferromagnetic", "kind_of_order_is_decided_in_this_method": true, "net_moment_μB_per_formula_unit": 0.0, "dimensions_of_bonding": 3, "is_polar": true, "nearest_neighbours_Å": {"Ti–Se": 2.52, "Sc–Se": 2.64}, "neighbours": {"Sc": "6 Se (2 at 2.64, 2 at 2.67 and 2 at 2.71 Å) [ScSe₆ octahedron, angles 85 to 101°]", "Ti1": "6 Se (2 at 2.52, 2 at 2.58 and 2 at 2.68 Å) and 3 Ti (1 at 3.31 and 2 at 3.44 Å) [TiSe₆ octahedron, angles 83 to 101°]", "Ti2 and Ti3": "6 Se at 2.56 to 2.67 Å and 1 Ti at 3.31 to 3.44 Å [TiSe₆ octahedron, angles 84 to 97°]", "Se1": "3 Ti (1 at 2.52, 1 at 2.58 and 1 at 2.60 Å) and 1 Sc at 2.71 Å", "Se2": "3 Ti (1 at 2.61, 1 at 2.63 and 1 at 2.68 Å) and 1 Sc at 2.64 Å", "Se3": "3 Ti (2 at 2.56 and 1 at 2.57 Å)", "Se4": "3 Ti (1 at 2.56, 1 at 2.58 and 1 at 2.67 Å) and 1 Sc at 2.67 Å"}, "shortest_distances_of_other_pairs_Å": {"Sc–Ti": 3.7}, "lowest_mixture_of_other_formulas": [{"formula": "Ti5Se8", "space_group": "C2/m", "share_of_atoms": 0.719, "formation_energy_eV_per_atom": -1.353, "structure_is_by_analogy": true}, {"formula": "Sc2Se3", "space_group": "Fddd", "share_of_atoms": 0.192, "formation_energy_eV_per_atom": -1.97, "structure_is_from": "the Materials Project"}, {"formula": "Ti13Se24", "space_group": "P-1", "share_of_atoms": 0.089, "formation_energy_eV_per_atom": -1.317, "structure_is_by_analogy": true}], "energy_above_that_mixture_meV_per_atom": 17}, "notes_on_the_results": {"notes": ["The states at the Fermi level are averaged over about 0.1 eV. Its bands overlap so little that this average may be what gives it most of them, so they and the Sommerfeld coefficient are only rough.", "The crystal's relaxation began in space group R-3m with 13 atoms in the primitive cell, and didn't keep that symmetry.", "Through its 6 Se, Sc shares edges with 6 Ti, and corners with 6 Ti. Through its 6 Se, Ti1 shares edges with 6 Ti, and corners with 6 Sc. Through their 6 Se, Ti2 and Ti3 each share edges with 2 Sc and 6 Ti.", "The formation energy is relative to hcp Sc (ferromagnetic in r²SCAN, unlike the real metal; the moments lower that metal by about 40 meV per Sc atom), ω-Ti (lower in r²SCAN than its usual form) and trigonal Se.", "Another structure of this formula, one from Alexandria in space group R-3m, lies 7 meV per atom above the crystal.", "Against the structure on which the magnetic orders were first compared, the lowest one's relaxation shifts atoms by up to 0.21 Å.", "Any gap is under 0.05 eV, as the valence and conduction bands touch or nearly do. They are at most 0.02 eV apart.", "Its bands, in r²SCAN, touch or overlap only slightly, and that functional can close a real gap."]}, "run_times": {"relaxation_and_ground_state": ["The learned potential PET-MAD, first guess at the structure, which DFT may not use (13 atoms): 11 s on 4 vCPUs (AMD EPYC).", "r²SCAN single point, 2 runs (13 atoms): 15 s (196 k-points, light settings) and 17 s (50 k-points, spin-polarised) on 4 vCPUs (AMD EPYC).", "r²SCAN single point, 13 runs (spin-polarised): from 10 s (13 atoms, 6×6×6 k-mesh, light settings) to 88 s (26 atoms, 200 k-points) on 16 vCPUs (AMD EPYC), summing to 7.3 min.", "r²SCAN relaxation, 3 runs (spin-polarised): from 16 s (13 atoms, 5×5×5 k-mesh, 5 steps) to 2.8 min (26 atoms, 72 k-points, 13 steps) on 16 vCPUs (AMD EPYC), summing to 5.1 min.", "r²SCAN single point (26 atoms, 108 k-points, spin-polarised, light settings): 7.7 min on 16 vCPUs (AMD EPYC).", "r²SCAN single point with band energies, 2 runs (26 atoms, 200 k-points, spin-polarised): 1.7 min (bands at 21 k-points) and 4.3 min (bands at 146 k-points) on 16 vCPUs (AMD EPYC).", "Together these used 7.0 vCPU-hours."]}}